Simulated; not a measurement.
{"formula": "KCdAuS2", "space_group": "P2/c", "property": "band gap", "method": {"name": "HSE06, without phonons or spin–orbit coupling, but for the values that name the coupling", "program": "dft", "known_error": "In our tests on 150 semiconductors to which it gave 1 to 4 eV, HSE06 missed the measured gap by 0.3 eV on average, and was up to about 1 eV too narrow in ionic ones."}, "notes": ["HSE06's band edges were sought on its k-mesh, at points where the ground state's bands lie at or near their edges, and where its own levels pointed to a narrower gap. So a place that symmetry doesn't fix is usually taken from those bands, and is only rough.", "The change that spin–orbit coupling makes to the gap is from HSE06 made self-consistent with it.", "In our tests on 16 gaps under 4 eV, HSE06 with the coupling was 0.2 eV narrower than measured on average, and it can be 1 eV narrower in an ionic crystal.", "Coordinates of k are in the reciprocal axes of the conventional cell."], "structure": {"cell": {"a": 6.942, "b": 5.312, "c": 7.097, "beta": 104.9}, "sites": [["K", "2e", 0, 0.3026, 0.25], ["Cd", "2f", 0.5, 0.9847, 0.25], ["Au", "2b", 0.5, 0.5, 0], ["S", "4g", 0.2563, 0.192, 0.9467]], "relaxed_in": "r²SCAN+rVV10", "starting_structure": "a calculated one from the Alexandria database"}, "values": {"band_gap_eV": 2.98, "gap_type": "indirect", "valence_top_at": "zone-boundary point k = (0.5, 0.5, 0)", "conduction_bottom_at": "near k = (0.01, 0.11, 0)", "least_direct_gap_eV": 3.42, "least_direct_gap_at": "near k = (0, 0.06, 0)", "band_gap_with_spin_orbit_eV": 2.92, "least_direct_gap_with_spin_orbit_eV": 3.32}, "ground_state": {"method": "r²SCAN+rVV10", "program": "dft", "energy_above_hull_meV_per_atom": 6, "band_gap_eV": 2.35, "band_gap_with_spin_orbit_eV": 2.29, "magnetic_order": "none"}, "run_times": {"this_property": ["HSE06 single point with band energies, 2 runs (10 atoms): 16 s (18 k-points, bands at 3 k-points) and 38 s (50 k-points, bands at 7 k-points) on 16 vCPUs (Intel Xeon).", "HSE06+SOC single point with band energies (10 atoms, 18 k-points, bands at 3 k-points): 1.9 min on 16 vCPUs (Intel Xeon).", "Together these used 45 vCPU-minutes."]}}